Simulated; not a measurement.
{"formula": "SrCu2SiS4", "space_group": "I-42m", "property": "lattice thermal conductivity", "of": {"temperature_K": 300}, "method": {"name": "the phonons' Boltzmann equation with three-phonon, four-phonon and isotope scattering, and wave-like tunnelling between branches, on forces from r²SCAN", "program": "The DFT code, phono3py 4.13 and FourPhonon 1.3, with our own scripts for the force constants", "known_error": "In our tests near 300 K, some in PBEsol, crystals that were too anharmonic for this method or had imaginary modes came out at 0.3 to 4 times the measured value."}, "notes": ["The crystal is taken as perfectly ordered, and any mixing of its elements on one kind of site, as in a solid solution, would usually lower the conductivity, and greatly if their masses differ widely.", "Wavevectors q are in the reciprocal axes of the conventional cell.", "The remaining notes are on the crystal's structure and ground state.", "r²SCAN puts Cu's and Ag's filled d levels too high, so such a compound's gap is typically 0.6 to 1.1 eV too narrow, and can close."], "caution": "Some of these results are doubtful; see the notes after them.", "structure": {"cell": {"a": 6.21, "c": 8.189}, "sites": [["Sr", "2a", 0, 0, 0], ["Cu", "4d", 0, 0.5, 0.25], ["Si", "2b", 0, 0, 0.5], ["S", "8i", 0.1953, 0.1953, 0.3467]], "relaxed_in": "r²SCAN", "starting_structure": "a calculated one from the Alexandria database"}, "values": {"conductivity_W_per_m_K": null}, "ground_state": {"method": "r²SCAN", "program": "dft", "energy_above_hull_meV_per_atom": 31, "magnetic_order": "none"}, "notes_on_the_results": {"notes": ["The conductivity isn't settled, since at 300 K the calculated widths of its phonons are on average 9.2% of their frequencies, and we trust this perturbation theory only up to 8%. The fitted force constants give no imaginary phonon.", "The solution itself came to 1.01 W/(m K), as a mean over directions. That and the figures below may be far off, and count as no values. In our tests, crystals that were too anharmonic mostly came out at 0.4 to 0.9 times their measured conductivities, but CuI at 4 times. The force constants were fitted to the forces in 140 randomly displaced supercells, with Born charges found by perturbation theory with r²SCAN.", "By direction, the solution came to 1.13 W/(m K) in the plane of a and b, and 0.75 along c.", "The heat capacity is 1.88 MJ/(m³ K). In displacements as large as classical thermal motion's, the cubic forces are 18% of the harmonic ones. The strongest bonds set that figure, which says little of a loosely held atom. Over all the modes, most of which carry little heat, the phonons' widths are on average 9.2% of their frequencies. Four-phonon collisions make 17% of the scattering of those that carry the heat.", "Half of the heat is carried by phonons below 40 cm⁻¹, and nine tenths below 102, in a spectrum that reaches 552 and whose widest gap runs from 411 to 517. Half is carried by free paths of over 12 nm, in modes that hold 0.56% of the heat capacity. Half is carried by phonons that are faster than 2.4 km/s, and half by those that live longer than 5.0 ps. These medians follow whichever modes still carry the heat, so more scattering can raise them.", "By frequency, in steps of 20 cm⁻¹ from zero, the shares of the heat are 13, 36, 31, 7, 4, 2, 1, 1, 1 and 2%, with 3% above 200. By branch, counted from the lowest at each wavevector, the first 6 carry 29, 33, 20, 3, 1 and 1%, and the other 18 together 13%.", "These are the 8 modes with the largest shares of the heat on this mesh of 1,134 wavevectors, each with its number of equivalent wavevectors, its frequency, speed and lifetime, and their joint share: branch 3 at q = (1/9, 0, 0), ×4, 32 cm⁻¹, 5.1 km/s, 8.8 ps, 5.4%; branch 3 at q = (1/9, 0, 1/7), ×8, 41 cm⁻¹, 4.7 km/s, 5.6 ps, 4.8%; branch 2 at q = (1/9, 1/9, 0), ×4, 25 cm⁻¹, 2.8 km/s, 27 ps, 4.4%; branch 2 at q = (1/9, 0, 0), ×4, 17 cm⁻¹, 2.7 km/s, 18 ps, 3.2%; branch 2 at q = (2/9, 1/9, 0), ×8, 37 cm⁻¹, 2.6 km/s, 15 ps, 3.1%; branch 1 at q = (1/9, 0, 0), ×4, 15 cm⁻¹, 2.7 km/s, 18 ps, 3.0%; branch 3 at q = (0, 0, 1/7), ×2, 22 cm⁻¹, 3.8 km/s, 18 ps, 2.9%; branch 1 at q = (0, 0, 1/7), ×2, 15 cm⁻¹, 2.6 km/s, 32 ps, 2.4%. The modes nearest Γ also stand for the longer waves that the mesh misses, so their shares, and those of the lowest frequencies, depend on the mesh. The four-phonon rates are sampled at random, so the lifetime and share of a mode that is scattered mostly that way can be far off.", "It would be 16% higher without four-phonon scattering, the same with one isotope of each element, and the same by relaxation times. Tunnelling between modes gives 27% of it, or 0.27 W/(m K), which is left out of the shares of the heat above. Our own correction for the longest sound waves, which phono3py's mesh samples poorly, gives 11% of the conductivity. In grains of 100 nm, whose walls scatter every phonon, it is 0.87 W/(m K), or 86% as much. That includes 0.28 W/(m K) of tunnelling, which was calculated again with the walls' scattering added to the modes' widths. Of the heat in those grains, tunnelling aside, half is carried below 44 cm⁻¹ and nine tenths below 134, and the lowest three branches carry 78%. With tunnelling, the conductivity within such a grain is 0.99 W/(m K) along a, 0.99 along b and 0.62 along c. Tunnelling isn't calculated again for the mean values without four-phonon scattering and with one isotope of each element, but is held at 0.27 W/(m K).", "By the fitted force constants, the lowest optical mode at Γ is 58 cm⁻¹, moving the atoms mostly along c, with 100% of its kinetic energy on Cu; and the lowest mode of the waves that double the cell, at q = (1/2, 0, 1/2), is 57 cm⁻¹, with 57% of its kinetic energy on Cu and 30% on S. A mode can be low because its atoms are heavy, so these shares needn't show which atom is held most loosely.", "At 300 K its phonons are strongly damped. Heat then also shifts their frequencies, which is left out, and can change the value by a third or more.", "A separate calculation of its harmonic spectrum, by frozen waves, found no imaginary mode at its own wavevectors."]}, "run_times": {"this_property": ["Drawing of randomly displaced supercells: 2 s on 4 vCPUs (Intel Xeon).", "r²SCAN single point, 50 runs: from 5 s (40 atoms, 9 k-points) to 15 s (40 atoms, 12 k-points) on 16 vCPUs (AMD EPYC), summing to 8.3 min.", "r²SCAN single point, 94 runs: from 10 s (24 atoms, 12 k-points) to 30 s (40 atoms, 2×2×2 k-mesh) on 4 vCPUs (AMD EPYC), summing to 30 min.", "r²SCAN DFPT permittivity and Born charges with their ground state (8 atoms, 5×5×5 k-mesh, further k-points of its own for the field's response): 16 s on 16 vCPUs (AMD EPYC).", "phono3py and FourPhonon, phonon Boltzmann transport with three-phonon scattering and randomly sampled four-phonon processes, after a fit of force constants to given forces (8 atoms, 1,134 three-phonon q-points): 2.8 min on 16 vCPUs (AMD EPYC).", "Together these used 5.0 vCPU-hours."]}}